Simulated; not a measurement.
{"formula": "DyCoGa5", "space_group": "P4/mmm", "property": "Bader charges", "method": {"name": "r²SCAN, with Bader's analysis of the density", "program": "our DFT code", "known_error": "In our tests on ten compounds of lanthanides with 4f in the core, our DFT code's charge on the lanthanide was 0.03 to 0.08 e higher than VASP's, and no other element's differed by more."}, "notes": ["Sites are numbered by element in the order of the structure's list, and are given only where an element's atoms differ by 0.05 e or more.", "A Bader charge is not an oxidation state: in a salt it's usually smaller, and in an alloy it also counts how the atoms share the space.", "Our own script averages the atoms' charges, and gives any maximum of the density on a bond between two like atoms of a non-metal or metalloid to those atoms.", "Electrons between the atoms, as in an electride, count as an atom's unless the density has a maximum there.", "The remaining notes are on the crystal's structure and ground state.", "Dy is calculated as trivalent, with its 4f electrons held in the core, so their moment and levels are left out. Its PAW file is pslibrary's, regenerated with an added f projector that was set by agreement with VASP."], "values": {"mean_charges_e": {"Dy": 1.36, "Co": -0.57, "Ga": -0.16}, "charges_of_unlike_sites_e": {"Ga1": -0.52, "Ga2": -0.07}, "mean_basin_volumes_Å3": {"Dy": 15.7, "Co": 13.9, "Ga": 17.6}}, "structure": {"cell": {"a": 4.177, "c": 6.746}, "sites": [["Dy", "1a", 0, 0, 0], ["Co", "1b", 0, 0, 0.5], ["Ga", "1c", 0.5, 0.5, 0], ["Ga", "4i", 0, 0.5, 0.3117]], "relaxed_in": "r²SCAN", "starting_structure": "a calculated one from the Materials Project"}, "ground_state": {"method": "r²SCAN", "program": "our DFT code", "energy_above_hull_meV_per_atom": 0, "magnetic_order_without_4f_moments": "none"}, "run_times": {"this_property": ["Our DFT code, r²SCAN single point with Bader charges (7 atoms, 720 k-points): 31 s on 4 vCPUs (AMD EPYC)."]}}